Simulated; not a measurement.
{"formula": "LiCuHfSeS2", "space_group": "Cmcm", "property": "relaxed structure and formation energy", "method": {"name": "r²SCAN", "program": "dft", "known_error": "On compounds other than oxides and halides in our tests, it missed measured formation enthalpies by 0.06 eV per atom and volumes by 1.6% on average. Its competing phases and elements may have used any of our builds. Put on one zero, their energies agreed within 0.13 meV per atom in nine of ten, but about one magnetic run in fifty ended in another state."}, "notes": ["A learned potential took the relaxation's first steps, and DFT finished it. No distortion of lower symmetry was looked for, except any that an order of spins or orbitals brings, so the crystal may be unstable against one.", "The values with spin–orbit coupling rest on a further run, with no atom moved. All the others leave it out.", "The hull is built from a list of measured and predicted phases of these elements, in the same method. Most of those were relaxed by a learned potential and then loosely by DFT, which in a few left the potential's cell as it was.", "In our tests the cohesive energies of 22 transition metals missed by 0.4 eV per atom on average, and a compound carries its elements' errors in proportion.", "Our list of phases has no other structure of this formula, so none was compared.", "r²SCAN puts Cu's and Ag's filled d levels too high, so such a compound's gap is typically 0.6 to 1.1 eV too narrow, and can close."], "caution": "Some of these results are doubtful; see the notes after them.", "values": {"formation_energy_eV_per_atom": -1.286, "energy_above_hull_meV_per_atom": 43, "cohesive_energy_eV_per_atom": 4.66, "band_gap_eV": 0.57, "gap_is_direct": true, "least_direct_gap_eV": 0.57, "density_g_per_cm3": 5.72, "volume_Å3_per_atom": 18.97, "magnetic_order": "none", "formation_energy_with_spin_orbit_eV_per_atom": -1.284, "band_gap_with_spin_orbit_eV": 0.57, "least_direct_gap_with_spin_orbit_eV": 0.57, "dimensions_of_bonding": 3, "is_polar": false, "nearest_neighbours_Å": {"Cu–S": 2.25, "Cu–Se": 2.42, "Hf–S": 2.55, "Li–S": 2.84}, "neighbours": {"Li": "4 S at 2.84 Å and 2 Se at 2.86 Å [LiS₄Se₂ trigonal prism]", "Cu": "2 S at 2.25 Å, 2 Se at 2.42 Å, 2 Li at 3.09 Å and 4 Hf at 3.10 Å [CuS₂Se₂ tetrahedron, angles 98 to 113°]", "Hf": "4 S at 2.55 Å, 2 Se at 2.78 Å and 4 Cu at 3.10 Å [HfS₄Se₂ octahedron, angles 87 to 93°]", "Se": "2 Cu at 2.42 Å (98° apart), 2 Hf at 2.78 Å and 2 Li at 2.86 Å", "S": "1 Cu at 2.25 Å, 2 Hf at 2.55 Å and 2 Li at 2.84 Å"}, "shortest_distances_of_other_pairs_Å": {"Li–Li": 3.65, "Cu–Cu": 3.65, "Hf–Hf": 3.65, "Li–Hf": 3.76}, "lowest_mixture_of_other_formulas": [{"formula": "Li2HfS3", "space_group": "C2/m", "share_of_atoms": 0.5, "formation_energy_eV_per_atom": -1.739, "structure_is_from": "Alexandria"}, {"formula": "Cu2HfSe3", "space_group": "C2/m", "share_of_atoms": 0.25, "formation_energy_eV_per_atom": -0.857, "structure_is_by_analogy": true}, {"formula": "HfS2", "space_group": "P-3m1", "share_of_atoms": 0.125, "formation_energy_eV_per_atom": -1.804, "structure_is_from": "the Materials Project"}, {"formula": "Cu3Se2", "space_group": "P-42_1m", "share_of_atoms": 0.104, "formation_energy_eV_per_atom": -0.191, "structure_is_from": "the Materials Project"}, {"formula": "Cu", "share_of_atoms": 0.021}], "energy_above_that_mixture_meV_per_atom": 43}, "structure": {"cell": {"a": 3.653, "b": 12.549, "c": 9.929}, "sites": [["Li", "4c", 0, 0.2255, 0.25], ["Cu", "4c", 0, 0.5273, 0.25], ["Hf", "4a", 0, 0, 0], ["Se", "4c", 0, 0.9009, 0.25], ["S", "8f", 0, 0.3681, 0.566]], "relaxed_in": "r²SCAN", "before_relaxation": {"source": "a calculated one from the Open Quantum Materials Database", "space_group": "Cmcm", "cell": {"a": 3.631, "b": 12.493, "c": 9.872}, "sites": [["Li", "4c", 0, 0.2177, 0.25], ["Cu", "4c", 0, 0.5263, 0.25], ["Hf", "4a", 0, 0, 0], ["Se", "4c", 0, 0.8969, 0.25], ["S", "8f", 0, 0.366, 0.5651]]}}, "notes_on_the_results": {"notes": ["With a gap as narrow as this crystal's, r²SCAN can put the wrong valley lowest, as it does in Ge.", "Through its 2 Se and 4 S, Li shares faces with 2 Li, edges with 3 Cu and 2 Hf, and corners with 2 Cu and 8 Hf. Through its 2 Se and 2 S, Cu shares edges with 3 Li and 4 Hf, and corners with 2 Li and 2 Cu (Cu–Se–Cu 98°). Through its 2 Se and 4 S, Hf shares edges with 2 Li, 4 Cu and 2 Hf, and corners with 8 Li and 2 Hf (Hf–Se–Hf 127°).", "The formation energy is relative to bcc Li, fcc Cu, hcp Hf, trigonal Se and orthorhombic S₈.", "No moments survive from a start with parallel spins.", "The band gap is direct, at the zone-boundary point k = (0, 1, 0). Here k is in the reciprocal axes of the conventional cell."]}, "run_times": {"relaxation_and_ground_state": ["The learned potential PET-MAD, first guess at the structure, which DFT may not use (12 atoms): 8 s on 4 vCPUs (AMD EPYC).", "r²SCAN single point, 3 runs (12 atoms): from 13 s (81 k-points) to 27 s (192 k-points) on 4 vCPUs (Intel Xeon), summing to 62 s.", "r²SCAN relaxation, 3 runs (12 atoms): from 11 s (160 k-points, 2 steps) to 17 s (96 k-points, 7 steps) on 16 vCPUs (Intel Xeon), summing to 41 s.", "r²SCAN single point with band energies (12 atoms, 120 k-points, bands at 131 k-points): 22 s on 16 vCPUs (Intel Xeon).", "r²SCAN single point with band energies (12 atoms, 120 k-points, bands at 10 k-points): 12 s on 4 vCPUs (AMD EPYC).", "r²SCAN+SOC single point with band energies (12 atoms, 81 k-points, bands at 8 k-points): 17 s on 16 vCPUs (Intel Xeon).", "Together these used 27 vCPU-minutes."]}}